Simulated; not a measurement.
{"formula": "Bi4As2Se3", "space_group": "P-3m1", "property": "core-level shift in X-ray photoemission", "of": {"line": "Se 3d", "reference": "2H-NbSe₂, in space group 194"}, "method": {"name": "r²SCAN without spin–orbit coupling, with a core electron taken out of one atom in a supercell of 81 atoms, and the valence electrons relaxed (ΔSCF). Our own script subtracts the reference crystal's result", "program": "VASP 6.6.1, with our DFT code and pydefect 0.10.1 for a charged supercell's images", "known_error": "In our tests on 31 lines of mostly covalent crystals with a gap and no oxygen or halogen, it missed the measured shifts by 0.3 eV on average, usually too high, and by about 0.9 in diamond, AlN and ZnS, while in ionic oxides most shifts were about 1 eV too high."}, "notes": ["The hole leaves the supercell charged. The screening part includes a correction of +0.04 eV for its periodic images, with the electrons' permittivity of 20.9 to 37.7 that our DFT code gives in r²SCAN.", "Counted from the valence band's top, as the known error's measurements of such crystals are too, a shift tells as much of that top as of the atom's charge. Counted from the Fermi level, as most spectra are, the line would lie higher by up to that top's real distance from the conduction band. The top is r²SCAN's, whose error differs between kinds of state, so a small shift between two crystals with unlike tops may be the functional's.", "If the valence band's top is mainly of the p states of Bi, spin–orbit coupling would raise it, and the shift with it, by tenths of an eV.", "The sites of Se are numbered as the structure lists them, and a value without a site is the mean over its atoms.", "A positive shift is a higher binding energy than the reference's. The initial-state part is from the level's depth in the ground state, and the screening part is positive where the hole is screened less well than in the reference. Satellites, vibrations and surfaces are left out.", "The level's depth is from the crystal's own cell, and the screening part from two runs of the supercell with the same settings, with the hole and without. There the hole's atom is a species of its own, and the others may have softer PAW files.", "The reference was calculated at its measured structure.", "The remaining notes are on the crystal's structure and ground state.", "Without spin–orbit coupling, the gap in r²SCAN+rVV10 of a compound of Pb, Bi or Po can be far wider than the real one, as it is in PbTe and Bi₂Te₃.", "With spin–orbit coupling a gap in r²SCAN+rVV10 is usually too narrow, so it needn't be nearer the real one than the gap without."], "structure": {"cell": {"a": 4.174, "c": 16.699}, "sites": [["Bi", "2c", 0, 0, 0.3271], ["Bi", "2d", "1/3", "2/3", 0.1155], ["As", "2d", "1/3", "2/3", 0.7899], ["Se", "1a", 0, 0, 0], ["Se", "2d", "1/3", "2/3", 0.4187]], "relaxed_in": "r²SCAN+rVV10", "starting_structure": "a calculated one from the Alexandria database"}, "values": {"binding_energy_from_the_valence_band_top_eV": 53.15, "binding_energy_shift_eV": 0.05, "initial_state_part_eV": 0.19, "screening_part_eV": -0.14, "binding_energy_from_the_valence_band_top_by_site_eV": {"Se1": 52.99, "Se2": 53.23}, "binding_energy_shift_by_site_eV": {"Se1": -0.11, "Se2": 0.13}, "initial_state_part_by_site_eV": {"Se1": 0.0, "Se2": 0.29}, "screening_part_by_site_eV": {"Se1": -0.11, "Se2": -0.15}, "counted_from": "the valence band's top", "reference_counted_from": "the Fermi level"}, "ground_state": {"method": "r²SCAN+rVV10", "program": "our DFT code", "energy_above_hull_meV_per_atom": 30, "magnetic_order": "none"}, "notes_on_the_results": {"notes": ["The remaining notes are on the crystal's structure and ground state.", "Spin–orbit coupling takes the ground state's density of states at the Fermi level from 0.00 to 0.03 per eV per atom."]}, "run_times": {"this_property": ["Our DFT code, r²SCAN DFPT permittivity and Born charges with their ground state (9 atoms, 225 k-points, 1,152-point k-mesh for the density and further k-points of its own for the field's response): 70 s on 16 vCPUs (AMD EPYC).", "pydefect, image-charge correction: 2 s on 4 vCPUs (AMD EPYC).", "Its runs, timed or not, include those on its reference."]}}